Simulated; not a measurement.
{"material": "amorphous Sn₇₄Si₁₀Al₉W₇ oxide", "family": "amorphous oxide semiconductors", "design": {"base": "Sn", "second": "Si", "second_percent": 10, "third": "W", "third_percent": 7, "fourth": "Al", "fourth_percent": 9}, "nominal_atomic_percent": {"Al": 2.98, "O": 66.94, "Si": 3.31, "Sn": 24.46, "W": 2.31}, "method": "One cell of this glass, which learned potentials quenched from the melt and DFT then relaxed. One cell's values scatter about the glass's. Springs kept the hot anions from pairing. So fast a quench leaves more disorder than a real glass has, and the composition may really crystallise or unmix. VASP then calculated the cells in r²SCAN+rVV10 at one k-point, without spin. A learned potential proposes how the ions follow a strain or a field, and directions in which it slides are pinned. That can leave one cell's modulus a fifth too high. The moduli are Voigt's averages, an upper bound. Neighbours are counted within 1.32 times the cation's usual distance to its three nearest anions, and their means are over the cations. The mean bond length averages each kind of bond's median. The formation energy is from the elements' crystals and molecules, with no correction. The electrons' responses are plain r²SCAN's. The spectrum is of independent electrons on a finer mesh, with the empty bands raised by HSE06's shift. Tauc's line is fitted where α is 30,000 to 200,000 per cm, and no gap is given where it ends well below the cells' lowest transitions. The index is at 633 nm, from ε∞ in a finite field, with that spectrum's dispersion.", "check_against_measurements": {"summary": "Against measurements on dense films and bulk glasses of oxides and oxynitrides, this method's mean error, and its root-mean-square error in a change, were: density 1% low and 5% (45 cases); Young's modulus 18% low and 21% (29 cases); index 1% high and 3% (34 cases); dielectric constant κ 3% low and 37% (76 cases); Tauc gap 13% low and 23% (31 cases, and 1 with no value). Over amorphous materials of all sorts, they were 1% high and 2% for 50 bond lengths, and 1% high and 13% for 53 coordination numbers. No formation energy or thermal conductivity was compared.", "properties": {"density": {"bar": "met", "least_change_taken_as_resolved": "12%"}, "Young's modulus": {"bar": "missed, with an error in a change of 21% (23% among films), against a bar of 11% and 64% for predicting no change", "least_change_taken_as_resolved": "26%"}, "refractive index": {"bar": "missed, with an error in a change of 4.1% among films, against a bar of 3.5% and 19% for predicting no change", "least_change_taken_as_resolved": "7%"}, "dielectric constant κ": {"bar": "missed, with an error in a change of 37% (45% among films), against a bar of 15% and 90% for predicting no change", "least_change_taken_as_resolved": "57%"}, "mean bond length": {"bar": "missed, with an error in a change of 2.7% among films, against a bar of 2% and 22% for predicting no change", "least_change_taken_as_resolved": "4%"}, "mean coordination number": {"bar": "missed, with an error in a change of 13% (15% among films), against a bar of 10% and 69% for predicting no change", "least_change_taken_as_resolved": "17%"}}}, "atoms_in_the_cell": {"Al": 4, "O": 66, "Si": 3, "Sn": 24, "W": 2}, "density_g_per_cm3": 5.732, "youngs_modulus_gpa": 126.417, "mean_coordination": 5.515, "mean_bond_length_angstrom": 2.0, "formation_energy_ev_per_atom": -2.003, "bulk_modulus_gpa": 97.355, "shear_modulus_gpa": 49.244, "failures": [], "structure_from_the_learned_potential": {"cubic_cell_side_angstrom": 10.912, "positions_angstrom": {"Al": [[3.844, 3.521, 5.636], [7.039, 7.436, 7.322], [4.213, 8.839, 7.095], [0.292, 4.111, 0.666]], "O": [[5.786, 3.986, 2.305], [7.213, 10.398, 4.616], [3.722, 0.237, 3.839], [7.355, 8.163, 1.048], [0.473, 5.423, 1.878], [6.949, 0.068, 1.578], [7.24, 6.938, 5.659], [5.292, 7.586, 7.833], [3.048, 8.321, 3.156], [9.775, 7.116, 0.733], [4.495, 1.773, 1.643], [0.652, 10.359, 9.631], [0.432, 7.215, 9.306], [10.5, 4.977, 4.157], [8.021, 3.977, 5.688], [3.527, 9.606, 8.691], [2.551, 1.914, 9.558], [10.761, 2.114, 8.896], [1.017, 4.714, 10.143], [8.953, 8.781, 9.792], [7.21, 2.837, 0.035], [7.672, 3.201, 8.405], [9.77, 10.794, 7.807], [10.111, 9.529, 5.336], [10.458, 9.913, 1.319], [5.65, 2.804, 6.206], [9.507, 0.385, 3.143], [2.951, 6.692, 9.342], [8.468, 2.869, 2.874], [1.077, 10.547, 3.318], [6.337, 9.832, 10.129], [4.46, 10.599, 6.626], [6.785, 5.553, 0.304], [0.288, 2.443, 3.5], [5.847, 9.045, 2.926], [5.041, 7.655, 0.3], [1.466, 0.838, 7.47], [7.78, 6.518, 8.614], [7.427, 0.812, 7.301], [5.271, 1.489, 9.074], [4.275, 5.276, 5.804], [3.06, 5.962, 0.977], [1.847, 3.455, 1.57], [8.743, 8.062, 3.357], [7.948, 5.681, 2.823], [7.584, 9.18, 7.348], [5.95, 1.714, 3.792], [10.545, 2.382, 0.677], [3.83, 3.229, 3.86], [2.007, 3.718, 5.431], [3.324, 2.629, 7.124], [1.861, 5.084, 7.831], [10.403, 3.02, 6.51], [1.815, 8.476, 0.6], [2.419, 5.846, 3.706], [2.044, 0.736, 1.181], [3.026, 7.532, 6.542], [5.211, 6.443, 3.205], [8.46, 1.606, 5.265], [4.401, 3.975, 10.885], [4.179, 9.916, 0.848], [5.309, 4.734, 8.319], [0.364, 7.685, 3.173], [9.333, 4.419, 0.193], [5.006, 8.472, 5.342], [8.694, 0.683, 10.248]], "Si": [[0.21, 0.508, 8.505], [1.411, 5.945, 9.213], [4.978, 2.658, 2.884]], "Sn": [[7.688, 4.143, 1.513], [2.829, 10.213, 2.388], [9.804, 6.378, 2.757], [3.467, 8.454, 10.311], [1.529, 4.061, 3.535], [3.088, 2.401, 0.431], [5.777, 3.327, 9.571], [1.303, 3.05, 7.252], [1.901, 7.002, 2.104], [7.946, 10.341, 8.99], [10.8, 8.757, 10.594], [6.903, 7.398, 3.808], [0.188, 0.975, 1.958], [4.956, 5.714, 1.191], [9.116, 2.566, 10.055], [8.649, 10.494, 6.112], [10.292, 9.418, 3.387], [3.945, 5.973, 7.681], [7.682, 1.006, 3.215], [8.154, 6.974, 10.444], [3.768, 6.966, 4.672], [3.587, 0.863, 8.16], [9.682, 3.235, 4.672], [5.223, 10.34, 4.688]], "W": [[6.113, 9.463, 1.006], [7.333, 2.638, 6.664]]}}, "structure_relaxed_by_dft": {"cubic_cell_side_angstrom": 10.895, "positions_angstrom": {"Al": [[3.847, 3.512, 5.634], [7.043, 7.418, 7.313], [4.222, 8.83, 7.073], [0.284, 4.109, 0.662]], "O": [[5.772, 3.973, 2.309], [7.209, 10.371, 4.609], [3.698, 0.236, 3.828], [7.349, 8.146, 1.033], [0.46, 5.408, 1.876], [6.926, 0.079, 1.576], [7.233, 6.918, 5.649], [5.298, 7.577, 7.823], [3.049, 8.3, 3.142], [9.771, 7.112, 0.748], [4.486, 1.762, 1.634], [0.674, 10.338, 9.612], [0.437, 7.204, 9.313], [10.483, 4.98, 4.161], [7.986, 3.967, 5.663], [3.539, 9.597, 8.667], [2.551, 1.881, 9.547], [10.755, 2.114, 8.886], [1.024, 4.689, 10.118], [8.942, 8.764, 9.77], [7.2, 2.815, 0.052], [7.678, 3.204, 8.401], [9.763, 10.783, 7.792], [10.099, 9.519, 5.331], [10.43, 9.904, 1.312], [5.621, 2.785, 6.194], [9.489, 0.388, 3.141], [2.957, 6.69, 9.326], [8.444, 2.868, 2.875], [1.075, 10.527, 3.319], [6.316, 9.817, 10.104], [4.467, 10.593, 6.609], [6.77, 5.539, 0.304], [0.28, 2.437, 3.502], [5.83, 9.035, 2.911], [5.031, 7.64, 0.307], [1.473, 0.838, 7.445], [7.785, 6.497, 8.605], [7.401, 0.812, 7.284], [5.282, 1.485, 9.046], [4.278, 5.266, 5.787], [3.049, 5.945, 0.975], [1.835, 3.447, 1.569], [8.724, 8.056, 3.357], [7.932, 5.673, 2.82], [7.577, 9.161, 7.332], [5.925, 1.691, 3.795], [10.498, 2.389, 0.691], [3.806, 3.22, 3.854], [2.002, 3.707, 5.435], [3.327, 2.641, 7.13], [1.871, 5.077, 7.82], [10.382, 3.029, 6.505], [1.814, 8.475, 0.606], [2.412, 5.83, 3.696], [2.033, 0.738, 1.175], [3.03, 7.524, 6.527], [5.201, 6.437, 3.197], [8.451, 1.609, 5.268], [4.386, 3.975, 10.869], [4.169, 9.91, 0.833], [5.32, 4.729, 8.308], [0.366, 7.678, 3.179], [9.313, 4.432, 0.168], [4.997, 8.473, 5.319], [8.694, 0.681, 10.221]], "Si": [[0.225, 0.505, 8.489], [1.42, 5.935, 9.201], [4.961, 2.646, 2.881]], "Sn": [[7.675, 4.136, 1.514], [2.814, 10.19, 2.374], [9.789, 6.37, 2.769], [3.464, 8.455, 10.293], [1.543, 4.033, 3.537], [3.076, 2.397, 0.429], [5.773, 3.321, 9.569], [1.298, 3.052, 7.251], [1.885, 6.984, 2.097], [7.923, 10.322, 8.979], [10.784, 8.756, 10.577], [6.886, 7.396, 3.806], [0.183, 0.974, 1.958], [4.946, 5.706, 1.196], [9.096, 2.57, 10.026], [8.639, 10.48, 6.108], [10.273, 9.407, 3.383], [3.952, 5.964, 7.666], [7.667, 1.005, 3.213], [8.165, 6.947, 10.435], [3.754, 6.958, 4.659], [3.594, 0.864, 8.14], [9.662, 3.242, 4.668], [5.216, 10.351, 4.672]], "W": [[6.098, 9.444, 1.006], [7.309, 2.632, 6.659]]}}, "run_times": ["melt and quench on the learned potential PET-MAD-S 1.6, 6 runs (97 to 102 atoms): 1,895 to 4,692 s each on 16 vCPUs (AMD EPYC, Intel Xeon).", "r²SCAN+rVV10 relaxation in VASP, 6 runs (97 to 102 atoms): 303 to 2,297 s each on 16 vCPUs (AMD EPYC, Intel Xeon).", "r²SCAN response to a field in VASP, 4 runs (97 to 102 atoms): 1,351 to 3,240 s each on 16 vCPUs (AMD EPYC, Intel Xeon).", "r²SCAN+rVV10 force constants in VASP, 4 runs (97 to 102 atoms): 617 to 928 s each on 16 vCPUs (AMD EPYC, Intel Xeon).", "r²SCAN+rVV10 elastic constants in VASP, 6 runs (97 to 102 atoms): 914 to 1,573 s each on 16 vCPUs (AMD EPYC, Intel Xeon).", "HSE06 levels in VASP, 4 runs (97 to 102 atoms): 184 to 379 s each on 16 vCPUs (AMD EPYC, Intel Xeon).", "r²SCAN optical spectrum in VASP, 4 runs (97 to 102 atoms): 1,239 to 2,437 s each on 16 vCPUs (AMD EPYC)."]}